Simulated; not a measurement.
{"material": "bilayer PtSe₂", "family": "van der Waals bilayers", "design": {"layer": "PtSe2"}, "joint": "bilayer PtSe₂", "method": "Two layers in vacuum, at 0 K, with their atoms and lattice relaxed in r²SCAN+rVV10 (PAW, 500 eV, and 700 eV for the lattice). They are also pressed up to 1.2 Å closer and relaxed again, and the lower minimum is kept. Stiffnesses are those between the layers' centres of mass, with each plane of atoms free to move as a whole, and that for shear is the mean of two directions. The parted layers keep the joint's lattice. Where a crystal has two unlike gaps that alternate, only one is calculated. Band gaps are found on a k-mesh, where any spin–orbit shift is r²SCAN's, and any shift to HSE06 is interpolated from a mesh that may be coarser. Energies and forces have no spin–orbit coupling or dipole correction. No other stacking, magnetic order or charge-density wave is sought.", "check_against_measurements": {"summary": "Against the shear modes of few-layer graphene, hBN and 18 stacks of chalcogenides, measured by Raman scattering or pump and probe, the mean shear stiffness was 38% off in a change between two of them, and it met the check's bar only without Bi₂Te₃ (Zhao et al., 2014), which had been set aside beforehand. It was too low in every case, and by 26 to 62% in the tellurides, among them MnBi₂Te₄ (Bartram et al., 2022), the only magnet or ternary, and one crystal's softer direction was threefold off (Froehlicher et al., 2017). Against breathing modes the normal stiffness was too low in 17 of 20 crystals, and most of its error is from Bi₂Te₃ and MnBi₂Te₄, whose measurements others contradict. The gap was 0.15 Å wider on average than 26 bulk crystals' (Crystallography Open Database), or 0.08 Å without the four whose outermost atoms are pnictogens. The work of separation missed its bar, and at 0.19 J/m² off in a change did no better than predicting none.", "properties": {"shear stiffness": {"bar": "met", "least_change_taken_as_resolved": "40%"}, "normal stiffness": {"bar": "missed, with an error in a change of 76% on all 20 crystals, against a bar of 28%, and 104% for predicting no change", "least_change_taken_as_resolved": "80%"}, "gap between the layers": {"bar": "missed, with an error in a change of 0.33 Å, against a bar of 0.15, and 0.64 for predicting no change", "least_change_taken_as_resolved": "0.35 Å"}}, "failed": {"work of separation": "an error in a change of 0.19 J/m², against a bar of 0.10 and 0.19 for predicting no change"}}, "start": "The layers began as they lie in a measured crystal (the Crystallography Open Database's entry 1539198; Zeitschrift für Physikalische Chemie, Abteilung B: Chemie der Elementarprozesse, Aufbau der Materie 2, 349, 1929). Their gap began at 2.54 Å. Once relaxed, they were pressed 1.2 Å closer and relaxed again, which led to the same energy, within 0.002 J/m².", "spins": "The calculation has no spin polarisation.", "k_mesh": [17, 17], "values": {"normal_stiffness_GPa_per_nm": 40.0, "breathing_mode_per_cm": 21.4, "breathing_mode_share_of_rigid_motion": 1.0, "shear_stiffness_GPa_per_nm": 36.0, "shear_modes_per_cm": [20.3, 20.3], "gap_between_outermost_nuclei_angstrom": 2.796, "nearest_atoms": "Se–Se", "nearest_distance_angstrom": 3.52, "work_of_separation_J_per_m2": 0.337, "rigid_pull_angstrom_and_J_per_m2": [[-0.358, 0.0376], [-0.178, 0.0079], [0.002, 0.0], [0.182, 0.0062], [0.362, 0.0216], [0.542, 0.0428], [0.722, 0.0669], [0.902, 0.0921], [1.082, 0.117]], "one_layer_as_it_lies_in_the_joint": {"method": "HSE06 plus r²SCAN's spin–orbit shift", "band_gap_eV": 1.79}, "bilayer": {"method": "HSE06 plus r²SCAN's spin–orbit shift", "band_gap_eV": 1.1}}, "structure_before_relaxing": {"lattice_angstrom": [[3.731, 0.0, 0.0], [-1.8655, 3.2311, 0.0], [0.0, 0.0, 22.68]], "symbols": ["Pt", "Se", "Se", "Pt", "Se", "Se"], "positions_angstrom": [[0.0, 0.0, 8.804], [1.865, 1.077, 7.536], [0.0, 2.154, 10.072], [0.0, 0.0, 13.876], [1.865, 1.077, 12.608], [0.0, 2.154, 15.144]], "layer": [0, 0, 0, 1, 1, 1]}, "structure": {"lattice_angstrom": [[3.7019, 0.0, 0.0], [-1.851, 3.206, 0.0], [0.0, 0.0, 22.68]], "symbols": ["Pt", "Se", "Se", "Pt", "Se", "Se"], "positions_angstrom": [[0.0, 0.0, 8.635], [1.851, 1.069, 7.311], [0.0, 2.137, 9.941], [0.0, 0.0, 14.043], [1.851, 1.069, 12.737], [0.0, 2.137, 15.367]], "layer": [0, 0, 0, 1, 1, 1]}, "run_times": ["r²SCAN+rVV10 relaxation of the lattice in the DFT code, 2 runs (6 atoms): 107 to 174 s each on 4 vCPUs (Intel Xeon).", "r²SCAN+rVV10 relaxation, 3 runs (3 to 6 atoms): 14 to 44 s each on 4 vCPUs (Intel Xeon).", "r²SCAN+rVV10 single points, 6 runs (6 atoms): 86 to 469 s each on 4 vCPUs (Intel Xeon).", "r²SCAN+rVV10 band edges, 4 runs (3 to 6 atoms): 4 to 8 s each on 16 vCPUs (AMD EPYC, Intel Xeon).", "r²SCAN spin–orbit band edges, 2 runs (3 to 6 atoms): 22 to 23 s each on 16 vCPUs (AMD EPYC, Intel Xeon).", "HSE06 band edges, 2 runs (3 to 6 atoms): 10 to 13 s each on 16 vCPUs (AMD EPYC)."]}